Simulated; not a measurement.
{"material": "amorphous Si₀.₉Zr₀.₁O₂ on 4H-SiC", "family": "amorphous insulators on GaN and silicon carbide", "design": {"channel": "4H-SiC", "host": "Si", "guest": "Zr", "share": 0.1, "nitrogen": 0}, "what": "one periodic stack of amorphous Si₀.₉Zr₀.₁O₂ and 4H-SiC(0001), with two interfaces", "formula": "Zr4C120H24O84Si152", "method": "Quenched from the melt with the learned potential PET-MAD, and partly relaxed in r²SCAN with the channel's inner planes held. The barriers use this stack's line-up, HSE06 edges for the channel, and dielectric-dependent PBE0 edges for the vibrating glass. The channel is two mirrored halves, whose backs are capped with hydrogen and face each other across a gap.", "check_against_measurements": {"summary": "Barriers for holes were compared with 18 photoemission values from three groups, mostly of simple oxides on GaN. A change of insulator within one group's values was 0.63 eV off, against 1.03 eV for predicting no change, but among the metal oxides alone it was hardly better than predicting no change. Barriers for electrons failed the same check (1.6 eV off, no better than no change), and oxynitrides, the interface's own dipole and the other properties are unchecked.", "properties": {"barrier for holes": {"bar": "missed, with an error in a change of 0.63 eV, where 0.5 was allowed and predicting no change gives 1.03", "least_change_taken_as_resolved": "0.65 eV"}}, "failed": {"barrier for electrons": "an error in a change of 1.63 eV, against a bar of 0.50 and 1.60 for predicting no change"}}, "known_limit": "Against 12 measured cases on GaN and SiC, ten of this method's conduction edges were within about 0.8 eV, as often high as low. MgO's was about 3 eV too low, and that of an oxide of Al and Ti 1.5 eV too high. So a change in the barrier for electrons between insulators was no better than predicting none.", "caveats": ["By our own rule, a cell is partly crystallised if its cations' strongest Bragg peak is over half a perfect crystal's. Glassy ones have 0.15 to 0.4 of it, and some lie between.", "The hybrid's gaps of these glasses can miss those of real films by about 2 eV either way. Silica's is 9.9 eV against a measured 8.9 (Afanas'ev and Stesmans, 2000), and MgO's barriers on GaN are 2.3 eV for holes and 0.1 for electrons, against a measured 1.2 and 2.8 (Supardan and colleagues, 2019)."], "against_photoemission": "This very pair wasn't compared. In the check's SiO₂ on 4H-SiC, the insulator's conduction edge over the channel's valence edge is 0.13 eV above one group's measured value, and the barrier for holes is 0.88 eV above one group's measured value. This design may miss by another amount.", "quench_ps": 13.8, "partly_crystallised": false, "strongest_bragg_peak_of_the_cations": 0.24, "barriers_ev": {"electrons": 2.531, "holes": 3.722}, "r2scan_gap_at_one_k_point_ev": 2.916, "largest_force_left_ev_angstrom": 0.072, "structure_from_learned_potential": {"lattice_angstrom": [[9.228, 5.328, 0.0], [-9.228, 5.328, 0.0], [0.0, 0.0, 45.551]], "sites_fractional": [["Si", 0.0073, 0.5154, 0.6022], ["Si", 0.1816, 0.8421, 0.6027], ["Si", 0.0044, 0.0098, 0.6015], ["Si", 0.1652, 0.3361, 0.602], ["Si", 0.3379, 0.6708, 0.6018], ["Si", 0.3353, 0.1744, 0.5992], ["Si", 0.5059, 0.5063, 0.6014], ["Si", 0.6593, 0.8405, 0.6017], ["Si", 0.5045, 0.0137, 0.5992], ["Si", 0.6699, 0.3453, 0.6018], ["Si", 0.8354, 0.686, 0.6028], ["Si", 0.8355, 0.1833, 0.603], ["C", 0.1742, 0.6748, 0.5876], ["C", 0.3358, 0.0082, 0.5865], ["C", 0.1679, 0.1738, 0.5867], ["C", 0.3356, 0.5026, 0.589], ["C", 0.497, 0.8406, 0.5868], ["C", 0.5033, 0.3404, 0.587], ["C", 0.6671, 0.6761, 0.5875], ["C", 0.833, 0.0086, 0.5899], ["C", 0.6714, 0.179, 0.5874], ["C", 0.8374, 0.5137, 0.5895], ["C", 0.0095, 0.8427, 0.5896], ["C", 0.0031, 0.3439, 0.5883], ["Si", 0.1682, 0.6682, 0.5464], ["Si", 0.333, 0.0005, 0.5457], ["Si", 0.1666, 0.1678, 0.5458], ["Si", 0.3335, 0.5001, 0.5467], ["Si", 0.4989, 0.834, 0.5459], ["Si", 0.5008, 0.3346, 0.5459], ["Si", 0.6667, 0.6681, 0.5463], ["Si", 0.833, 0.0017, 0.5472], ["Si", 0.6679, 0.1691, 0.5461], ["Si", 0.834, 0.5027, 0.5471], ["Si", 0.002, 0.8346, 0.547], ["Si", 0.0004, 0.335, 0.5467], ["C", 0.1667, 0.5, 0.5326], ["C", 0.3333, 0.8333, 0.5326], ["C", 0.1667, 1.0, 0.5326], ["C", 0.3333, 0.3333, 0.5326], ["C", 0.5, 0.6667, 0.5326], ["C", 0.5, 0.1667, 0.5326], ["C", 0.6667, 0.5, 0.5326], ["C", 0.8333, 0.8333, 0.5326], ["C", 0.6667, 1.0, 0.5326], ["C", 0.8333, 0.3333, 0.5326], ["C", 0.0, 0.6667, 0.5326], ["C", 0.0, 0.1667, 0.5326], ["Si", 0.1667, 0.5, 0.4911], ["Si", 0.3333, 0.8333, 0.4911], ["Si", 0.1667, 1.0, 0.4911], ["Si", 0.3333, 0.3333, 0.4911], ["Si", 0.5, 0.6667, 0.4911], ["Si", 0.5, 0.1667, 0.4911], ["Si", 0.6667, 0.5, 0.4911], ["Si", 0.8333, 0.8333, 0.4911], ["Si", 0.6667, 1.0, 0.4911], ["Si", 0.8333, 0.3333, 0.4911], ["Si", 0.0, 0.6667, 0.4911], ["Si", 0.0, 0.1667, 0.4911], ["C", 0.1667, 0.6667, 0.4772], ["C", 0.3333, 0.0, 0.4772], ["C", 0.1667, 0.1667, 0.4772], ["C", 0.3333, 0.5, 0.4772], ["C", 0.5, 0.8333, 0.4772], ["C", 0.5, 0.3333, 0.4772], ["C", 0.6667, 0.6667, 0.4772], ["C", 0.8333, 0.0, 0.4772], ["C", 0.6667, 0.1667, 0.4772], ["C", 0.8333, 0.5, 0.4772], ["C", 0.0, 0.8333, 0.4772], ["C", 0.0, 0.3333, 0.4772], ["Si", 0.1667, 0.6667, 0.4358], ["Si", 0.3333, 0.0, 0.4358], ["Si", 0.1667, 0.1667, 0.4358], ["Si", 0.3333, 0.5, 0.4358], ["Si", 0.5, 0.8333, 0.4358], ["Si", 0.5, 0.3333, 0.4358], ["Si", 0.6667, 0.6667, 0.4358], ["Si", 0.8333, 0.0, 0.4358], ["Si", 0.6667, 0.1667, 0.4358], ["Si", 0.8333, 0.5, 0.4358], ["Si", 0.0, 0.8333, 0.4358], ["Si", 0.0, 0.3333, 0.4358], ["C", 1.0, 0.5, 0.4221], ["C", 0.1667, 0.8333, 0.4221], ["C", 0.0, 0.0, 0.4221], ["C", 0.1667, 0.3333, 0.4221], ["C", 0.3333, 0.6667, 0.4221], ["C", 0.3333, 0.1667, 0.4221], ["C", 0.5, 0.5, 0.4221], ["C", 0.6667, 0.8333, 0.4221], ["C", 0.5, 1.0, 0.4221], ["C", 0.6667, 0.3333, 0.4221], ["C", 0.8333, 0.6667, 0.4221], ["C", 0.8333, 0.1667, 0.4221], ["Si", 1.0, 0.5, 0.3805], ["Si", 0.1667, 0.8333, 0.3805], ["Si", 0.0, 0.0, 0.3805], ["Si", 0.1667, 0.3333, 0.3805], ["Si", 0.3333, 0.6667, 0.3805], ["Si", 0.3333, 0.1667, 0.3805], ["Si", 0.5, 0.5, 0.3805], ["Si", 0.6667, 0.8333, 0.3805], ["Si", 0.5, 1.0, 0.3805], ["Si", 0.6667, 0.3333, 0.3805], ["Si", 0.8333, 0.6667, 0.3805], ["Si", 0.8333, 0.1667, 0.3805], ["C", 0.1667, 0.6667, 0.3667], ["C", 0.3333, 0.0, 0.3667], ["C", 0.1667, 0.1667, 0.3667], ["C", 0.3333, 0.5, 0.3667], ["C", 0.5, 0.8333, 0.3667], ["C", 0.5, 0.3333, 0.3667], ["C", 0.6667, 0.6667, 0.3667], ["C", 0.8333, 0.0, 0.3667], ["C", 0.6667, 0.1667, 0.3667], ["C", 0.8333, 0.5, 0.3667], ["C", 0.0, 0.8333, 0.3667], ["C", 0.0, 0.3333, 0.3667], ["H", 0.1667, 0.6667, 0.3432], ["H", 0.3333, 0.0, 0.3432], ["H", 0.1667, 0.1667, 0.3432], ["H", 0.3333, 0.5, 0.3432], ["H", 0.5, 0.8333, 0.3432], ["H", 0.5, 0.3333, 0.3432], ["H", 0.6667, 0.6667, 0.3432], ["H", 0.8333, 0.0, 0.3432], ["H", 0.6667, 0.1667, 0.3432], ["H", 0.8333, 0.5, 0.3432], ["H", 0.0, 0.8333, 0.3432], ["H", 0.0, 0.3333, 0.3432], ["Si", 0.0005, 0.5016, 0.0007], ["Si", 0.1668, 0.8336, 0.0009], ["Si", 0.9995, 0.9968, 0.0007], ["Si", 0.1634, 0.327, 0.0003], ["Si", 0.3369, 0.6677, 0.9967], ["Si", 0.3283, 0.1669, 0.9992], ["Si", 0.5084, 0.4998, 0.0003], ["Si", 0.6656, 0.8383, 0.9985], ["Si", 0.4937, 0.9955, 0.0019], ["Si", 0.6619, 0.3235, 0.0004], ["Si", 0.8338, 0.6673, 0.0008], ["Si", 0.839, 0.1745, 0.9982], ["C", 0.1698, 0.6675, 0.0128], ["C", 0.3299, 0.0026, 0.0142], ["C", 0.1642, 0.1637, 0.0144], ["C", 0.3349, 0.4978, 0.0111], ["C", 0.4984, 0.8302, 0.0142], ["C", 0.4978, 0.3292, 0.0138], ["C", 0.6686, 0.6712, 0.0133], ["C", 0.8351, 0.0039, 0.012], ["C", 0.6679, 0.1621, 0.0139], ["C", 0.8294, 0.497, 0.0132], ["C", 0.9996, 0.8318, 0.0152], ["C", 0.0025, 0.3358, 0.0141], ["Si", 0.168, 0.6671, 0.0548], ["Si", 0.3324, 0.0008, 0.0554], ["Si", 0.1663, 0.1659, 0.0556], ["Si", 0.3337, 0.5001, 0.0542], ["Si", 0.4995, 0.8321, 0.0551], ["Si", 0.4992, 0.3321, 0.0553], ["Si", 0.667, 0.668, 0.0551], ["Si", 0.8333, 0.001, 0.0546], ["Si", 0.6675, 0.1658, 0.0552], ["Si", 0.8324, 0.4994, 0.0551], ["Si", 1.0, 0.8332, 0.0559], ["Si", 0.0003, 0.3334, 0.0554], ["C", 0.1667, 0.5, 0.069], ["C", 0.3333, 0.8333, 0.069], ["C", 0.1667, 1.0, 0.069], ["C", 0.3333, 0.3333, 0.069], ["C", 0.5, 0.6667, 0.069], ["C", 0.5, 0.1667, 0.069], ["C", 0.6667, 0.5, 0.069], ["C", 0.8333, 0.8333, 0.069], ["C", 0.6667, 1.0, 0.069], ["C", 0.8333, 0.3333, 0.069], ["C", 0.0, 0.6667, 0.069], ["C", 0.0, 0.1667, 0.069], ["Si", 0.1667, 0.5, 0.1106], ["Si", 0.3333, 0.8333, 0.1106], ["Si", 0.1667, 1.0, 0.1106], ["Si", 0.3333, 0.3333, 0.1106], ["Si", 0.5, 0.6667, 0.1106], ["Si", 0.5, 0.1667, 0.1106], ["Si", 0.6667, 0.5, 0.1106], ["Si", 0.8333, 0.8333, 0.1106], ["Si", 0.6667, 1.0, 0.1106], ["Si", 0.8333, 0.3333, 0.1106], ["Si", 0.0, 0.6667, 0.1106], ["Si", 0.0, 0.1667, 0.1106], ["C", 0.1667, 0.6667, 0.1244], ["C", 0.3333, 0.0, 0.1244], ["C", 0.1667, 0.1667, 0.1244], ["C", 0.3333, 0.5, 0.1244], ["C", 0.5, 0.8333, 0.1244], ["C", 0.5, 0.3333, 0.1244], ["C", 0.6667, 0.6667, 0.1244], ["C", 0.8333, 0.0, 0.1244], ["C", 0.6667, 0.1667, 0.1244], ["C", 0.8333, 0.5, 0.1244], ["C", 0.0, 0.8333, 0.1244], ["C", 0.0, 0.3333, 0.1244], ["Si", 0.1667, 0.6667, 0.1658], ["Si", 0.3333, 0.0, 0.1658], ["Si", 0.1667, 0.1667, 0.1658], ["Si", 0.3333, 0.5, 0.1658], ["Si", 0.5, 0.8333, 0.1658], ["Si", 0.5, 0.3333, 0.1658], ["Si", 0.6667, 0.6667, 0.1658], ["Si", 0.8333, 0.0, 0.1658], ["Si", 0.6667, 0.1667, 0.1658], ["Si", 0.8333, 0.5, 0.1658], ["Si", 0.0, 0.8333, 0.1658], ["Si", 0.0, 0.3333, 0.1658], ["C", 1.0, 0.5, 0.1795], ["C", 0.1667, 0.8333, 0.1795], ["C", 0.0, 0.0, 0.1795], ["C", 0.1667, 0.3333, 0.1795], ["C", 0.3333, 0.6667, 0.1795], ["C", 0.3333, 0.1667, 0.1795], ["C", 0.5, 0.5, 0.1795], ["C", 0.6667, 0.8333, 0.1795], ["C", 0.5, 1.0, 0.1795], ["C", 0.6667, 0.3333, 0.1795], ["C", 0.8333, 0.6667, 0.1795], ["C", 0.8333, 0.1667, 0.1795], ["Si", 1.0, 0.5, 0.2211], ["Si", 0.1667, 0.8333, 0.2211], ["Si", 0.0, 0.0, 0.2211], ["Si", 0.1667, 0.3333, 0.2211], ["Si", 0.3333, 0.6667, 0.2211], ["Si", 0.3333, 0.1667, 0.2211], ["Si", 0.5, 0.5, 0.2211], ["Si", 0.6667, 0.8333, 0.2211], ["Si", 0.5, 1.0, 0.2211], ["Si", 0.6667, 0.3333, 0.2211], ["Si", 0.8333, 0.6667, 0.2211], ["Si", 0.8333, 0.1667, 0.2211], ["C", 0.1667, 0.6667, 0.2349], ["C", 0.3333, 0.0, 0.2349], ["C", 0.1667, 0.1667, 0.2349], ["C", 0.3333, 0.5, 0.2349], ["C", 0.5, 0.8333, 0.2349], ["C", 0.5, 0.3333, 0.2349], ["C", 0.6667, 0.6667, 0.2349], ["C", 0.8333, 0.0, 0.2349], ["C", 0.6667, 0.1667, 0.2349], ["C", 0.8333, 0.5, 0.2349], ["C", 0.0, 0.8333, 0.2349], ["C", 0.0, 0.3333, 0.2349], ["H", 0.1667, 0.6667, 0.2584], ["H", 0.3333, 0.0, 0.2584], ["H", 0.1667, 0.1667, 0.2584], ["H", 0.3333, 0.5, 0.2584], ["H", 0.5, 0.8333, 0.2584], ["H", 0.5, 0.3333, 0.2584], ["H", 0.6667, 0.6667, 0.2584], ["H", 0.8333, 0.0, 0.2584], ["H", 0.6667, 0.1667, 0.2584], ["H", 0.8333, 0.5, 0.2584], ["H", 0.0, 0.8333, 0.2584], ["H", 0.0, 0.3333, 0.2584], ["O", 0.1416, 0.2903, 0.9646], ["Si", 0.64, 0.2464, 0.931], ["O", 0.1989, 0.314, 0.759], ["O", 0.9563, 0.5394, 0.7357], ["O", 0.3332, 0.1745, 0.6346], ["O", 0.0964, 0.0521, 0.7344], ["O", 0.5581, 0.7572, 0.7401], ["O", 0.4319, 0.741, 0.904], ["O", 0.8036, 0.2893, 0.8583], ["O", 0.2652, 0.3937, 0.8757], ["O", 0.8311, 0.4408, 0.7861], ["O", 0.6014, 0.5894, 0.9117], ["Si", 0.9152, 0.2399, 0.845], ["Si", 0.0022, 0.8298, 0.9527], ["O", 0.0029, 0.8219, 0.9174], ["O", 0.1682, 0.9068, 0.8125], ["O", 0.1515, 0.1595, 0.9101], ["O", 0.8092, 0.3471, 0.921], ["Si", 0.0723, 0.1662, 0.6592], ["Si", 0.8011, 0.4392, 0.8541], ["O", 0.9386, 0.7723, 0.7349], ["Si", 0.05, 0.7112, 0.7318], ["O", 0.6663, 0.3633, 0.6376], ["Si", 0.5373, 0.047, 0.7714], ["O", 0.4606, 0.976, 0.9675], ["O", 0.9198, 0.8705, 0.6872], ["Si", 0.1069, 0.0103, 0.8253], ["Si", 0.2236, 0.4655, 0.7707], ["Si", 0.6059, 0.4431, 0.6592], ["O", 0.1608, 0.7857, 0.7589], ["O", 0.6186, 0.8354, 0.636], ["O", 0.97, 0.5704, 0.8493], ["Si", 0.4333, 0.6108, 0.7247], ["O", 0.3367, 0.5344, 0.7988], ["O", 0.3454, 0.6566, 0.6386], ["O", 0.8155, 0.266, 0.7434], ["O", 0.6288, 0.3496, 0.7278], ["O", 0.9945, 0.4959, 0.965], ["O", 0.8288, 0.7323, 0.6369], ["Si", 0.5064, 0.3689, 0.7455], ["O", 0.8561, 0.6893, 0.9648], ["O", 0.4389, 0.8539, 0.6756], ["O", 0.1959, 0.1778, 0.6811], ["O", 0.1837, 0.6737, 0.8095], ["Si", 0.8696, 0.2503, 0.6732], ["O", 0.5066, 0.0377, 0.6345], ["O", 0.0983, 0.9071, 0.8626], ["O", 0.6216, 0.835, 0.8295], ["O", 0.378, 0.6135, 0.6903], ["O", 0.3621, 0.2109, 0.7506], ["Si", 0.5225, 0.4488, 0.9324], ["Si", 0.6633, 0.3653, 0.7957], ["O", 0.8627, 0.2105, 0.9622], ["Si", 0.1517, 0.2216, 0.8756], ["O", 0.7724, 0.859, 0.7842], ["O", 0.8316, 0.1089, 0.8215], ["Si", 0.6709, 0.6038, 0.8795], ["Si", 0.7875, 0.9373, 0.8162], ["O", 0.1285, 0.7262, 0.7], ["O", 0.0339, 0.5493, 0.637], ["O", 0.0178, 0.0303, 0.6369], ["Zr", 0.1575, 0.5973, 0.6729], ["Si", 0.9471, 0.9183, 0.7221], ["O", 0.061, 0.4346, 0.7749], ["Si", 0.4984, 0.7437, 0.6635], ["O", 0.5522, 0.4996, 0.9658], ["Si", 0.2223, 0.8232, 0.7919], ["O", 0.5249, 0.5065, 0.6374], ["Si", 0.6729, 0.2253, 0.7233], ["Si", 0.381, 0.9458, 0.6581], ["O", 0.6472, 0.2917, 0.9656], ["Si", 0.6976, 0.8876, 0.7559], ["Zr", 0.5179, 0.8793, 0.9378], ["O", 0.5343, 0.0794, 0.7364], ["O", 0.3092, 0.1774, 0.9624], ["O", 0.8346, 0.2209, 0.6379], ["O", 0.9293, 0.9362, 0.8289], ["O", 0.7464, 0.5047, 0.8799], ["O", 0.4803, 0.3265, 0.6801], ["O", 0.5877, 0.0844, 0.9203], ["O", 0.3958, 0.9174, 0.7868], ["O", 0.2287, 0.8475, 0.6386], ["O", 0.1464, 0.8327, 0.9648], ["Si", 0.2233, 0.2371, 0.9417], ["O", 0.2889, 0.5759, 0.7431], ["O", 0.5758, 0.4297, 0.7781], ["Zr", 0.4406, 0.6468, 0.8341], ["O", 0.3514, 0.6782, 0.9608], ["O", 0.1407, 0.1019, 0.7931], ["O", 0.3524, 0.0435, 0.681], ["O", 0.7321, 0.5667, 0.6793], ["O", 0.3495, 0.4015, 0.9294], ["O", 0.5858, 0.1921, 0.7906], ["Zr", 0.2773, 0.5378, 0.905], ["Si", 0.9727, 0.835, 0.8841], ["O", 0.0775, 0.4181, 0.9199], ["O", 0.8062, 0.7704, 0.877], ["O", 0.9398, 0.1474, 0.6793], ["O", 0.0057, 0.9779, 0.9642], ["O", 0.6362, 0.741, 0.6806], ["O", 0.1466, 0.3141, 0.6382], ["O", 0.8206, 0.9522, 0.731], ["O", 0.1916, 0.1539, 0.8477], ["O", 0.7192, 0.2086, 0.6901], ["O", 0.4759, 0.4859, 0.7292], ["Si", 0.1105, 0.5636, 0.837], ["O", 0.0001, 0.407, 0.6841], ["Si", 0.9388, 0.3626, 0.9419], ["Si", 0.1952, 0.1619, 0.7605], ["Si", 0.3395, 0.18, 0.6701], ["O", 0.5429, 0.319, 0.9195], ["O", 0.6605, 0.8558, 0.9628], ["O", 0.5512, 0.5735, 0.855], ["O", 0.9851, 0.1882, 0.8709], ["Si", 0.9186, 0.418, 0.7598], ["O", 0.2537, 0.6197, 0.8587], ["Si", 0.782, 0.7363, 0.6712], ["O", 0.6789, 0.4105, 0.8297], ["O", 0.0478, 0.3907, 0.8314], ["O", 0.6574, 0.9981, 0.7717]]}, "structure_after_r2scan": {"lattice_angstrom": [[9.228, 5.328, 0.0], [-9.228, 5.328, 0.0], [0.0, 0.0, 45.551]], "sites_fractional": [["Si", 0.0056, 0.5089, 0.6021], ["Si", 0.1803, 0.8367, 0.6027], ["Si", 0.0032, 0.0038, 0.6014], ["Si", 0.1637, 0.33, 0.6023], ["Si", 0.3365, 0.6649, 0.6019], ["Si", 0.334, 0.1685, 0.5994], ["Si", 0.5049, 0.5007, 0.6014], ["Si", 0.6582, 0.8343, 0.6017], ["Si", 0.5032, 0.0076, 0.5995], ["Si", 0.6686, 0.3393, 0.6015], ["Si", 0.8344, 0.6793, 0.6025], ["Si", 0.8339, 0.1759, 0.6027], ["C", 0.1726, 0.6695, 0.5877], ["C", 0.3353, 0.0035, 0.5866], ["C", 0.1671, 0.1689, 0.5869], ["C", 0.3344, 0.4974, 0.5891], ["C", 0.4963, 0.8358, 0.587], ["C", 0.5018, 0.3352, 0.587], ["C", 0.6661, 0.6711, 0.5876], ["C", 0.832, 0.0031, 0.5899], ["C", 0.67, 0.1735, 0.5875], ["C", 0.8362, 0.5084, 0.5894], ["C", 0.0081, 0.8375, 0.5895], ["C", 0.0019, 0.3384, 0.5884], ["Si", 0.1681, 0.6674, 0.5464], ["Si", 0.3329, 0.9998, 0.5458], ["Si", 0.1665, 0.1672, 0.546], ["Si", 0.3332, 0.499, 0.5468], ["Si", 0.4986, 0.8332, 0.546], ["Si", 0.5004, 0.3337, 0.546], ["Si", 0.6664, 0.6672, 0.5464], ["Si", 0.8326, 0.0005, 0.5472], ["Si", 0.6675, 0.1681, 0.5462], ["Si", 0.8339, 0.5018, 0.5471], ["Si", 0.002, 0.8338, 0.547], ["Si", 0.0003, 0.3342, 0.5468], ["C", 0.1667, 0.5, 0.5326], ["C", 0.3333, 0.8333, 0.5326], ["C", 0.1667, 1.0, 0.5326], ["C", 0.3333, 0.3333, 0.5326], ["C", 0.5, 0.6667, 0.5326], ["C", 0.5, 0.1667, 0.5326], ["C", 0.6667, 0.5, 0.5326], ["C", 0.8333, 0.8333, 0.5326], ["C", 0.6667, 1.0, 0.5326], ["C", 0.8333, 0.3333, 0.5326], ["C", 0.0, 0.6667, 0.5326], ["C", 0.0, 0.1667, 0.5326], ["Si", 0.1667, 0.5, 0.4911], ["Si", 0.3333, 0.8333, 0.4911], ["Si", 0.1667, 1.0, 0.4911], ["Si", 0.3333, 0.3333, 0.4911], ["Si", 0.5, 0.6667, 0.4911], ["Si", 0.5, 0.1667, 0.4911], ["Si", 0.6667, 0.5, 0.4911], ["Si", 0.8333, 0.8333, 0.4911], ["Si", 0.6667, 1.0, 0.4911], ["Si", 0.8333, 0.3333, 0.4911], ["Si", 0.0, 0.6667, 0.4911], ["Si", 0.0, 0.1667, 0.4911], ["C", 0.1667, 0.6667, 0.4772], ["C", 0.3333, 0.0, 0.4772], ["C", 0.1667, 0.1667, 0.4772], ["C", 0.3333, 0.5, 0.4772], ["C", 0.5, 0.8333, 0.4772], ["C", 0.5, 0.3333, 0.4772], ["C", 0.6667, 0.6667, 0.4772], ["C", 0.8333, 0.0, 0.4772], ["C", 0.6667, 0.1667, 0.4772], ["C", 0.8333, 0.5, 0.4772], ["C", 0.0, 0.8333, 0.4772], ["C", 0.0, 0.3333, 0.4772], ["Si", 0.1667, 0.6667, 0.4358], ["Si", 0.3333, 0.0, 0.4358], ["Si", 0.1667, 0.1667, 0.4358], ["Si", 0.3333, 0.5, 0.4358], ["Si", 0.5, 0.8333, 0.4358], ["Si", 0.5, 0.3333, 0.4358], ["Si", 0.6667, 0.6667, 0.4358], ["Si", 0.8333, 0.0, 0.4358], ["Si", 0.6667, 0.1667, 0.4358], ["Si", 0.8333, 0.5, 0.4358], ["Si", 0.0, 0.8333, 0.4358], ["Si", 0.0, 0.3333, 0.4358], ["C", 1.0, 0.5, 0.4221], ["C", 0.1667, 0.8333, 0.4221], ["C", 0.0, 0.0, 0.4221], ["C", 0.1667, 0.3333, 0.4221], ["C", 0.3333, 0.6667, 0.4221], ["C", 0.3333, 0.1667, 0.4221], ["C", 0.5, 0.5, 0.4221], ["C", 0.6667, 0.8333, 0.4221], ["C", 0.5, 1.0, 0.4221], ["C", 0.6667, 0.3333, 0.4221], ["C", 0.8333, 0.6667, 0.4221], ["C", 0.8333, 0.1667, 0.4221], ["Si", 1.0, 0.5, 0.3805], ["Si", 0.1667, 0.8333, 0.3805], ["Si", 0.0, 0.0, 0.3805], ["Si", 0.1667, 0.3333, 0.3805], ["Si", 0.3333, 0.6667, 0.3805], ["Si", 0.3333, 0.1667, 0.3805], ["Si", 0.5, 0.5, 0.3805], ["Si", 0.6667, 0.8333, 0.3805], ["Si", 0.5, 1.0, 0.3805], ["Si", 0.6667, 0.3333, 0.3805], ["Si", 0.8333, 0.6667, 0.3805], ["Si", 0.8333, 0.1667, 0.3805], ["C", 0.1667, 0.6667, 0.3667], ["C", 0.3333, 0.0, 0.3667], ["C", 0.1667, 0.1667, 0.3667], ["C", 0.3333, 0.5, 0.3667], ["C", 0.5, 0.8333, 0.3667], ["C", 0.5, 0.3333, 0.3667], ["C", 0.6667, 0.6667, 0.3667], ["C", 0.8333, 0.0, 0.3667], ["C", 0.6667, 0.1667, 0.3667], ["C", 0.8333, 0.5, 0.3667], ["C", 0.0, 0.8333, 0.3667], ["C", 0.0, 0.3333, 0.3667], ["H", 0.1667, 0.6667, 0.3432], ["H", 0.3333, 0.0, 0.3432], ["H", 0.1667, 0.1667, 0.3432], ["H", 0.3333, 0.5, 0.3432], ["H", 0.5, 0.8333, 0.3432], ["H", 0.5, 0.3333, 0.3432], ["H", 0.6667, 0.6667, 0.3432], ["H", 0.8333, 0.0, 0.3432], ["H", 0.6667, 0.1667, 0.3432], ["H", 0.8333, 0.5, 0.3432], ["H", 0.0, 0.8333, 0.3432], ["H", 0.0, 0.3333, 0.3432], ["Si", 0.9986, 0.4983, 0.0004], ["Si", 0.1649, 0.8311, 0.0008], ["Si", 0.9978, 0.9947, 0.0008], ["Si", 0.162, 0.3247, 0.0003], ["Si", 0.3348, 0.666, 0.9975], ["Si", 0.3273, 0.1646, 0.9997], ["Si", 0.5056, 0.497, 0.0001], ["Si", 0.6634, 0.8353, 0.9987], ["Si", 0.4925, 0.993, 0.0018], ["Si", 0.66, 0.321, 0.0004], ["Si", 0.8317, 0.6646, 0.0009], ["Si", 0.8368, 0.171, 0.9986], ["C", 0.167, 0.6649, 0.0129], ["C", 0.3286, 0.0001, 0.0141], ["C", 0.1627, 0.1616, 0.0145], ["C", 0.3332, 0.4956, 0.0112], ["C", 0.4975, 0.8288, 0.0146], ["C", 0.4968, 0.3277, 0.0139], ["C", 0.6663, 0.6682, 0.0132], ["C", 0.8334, 0.0011, 0.0121], ["C", 0.6661, 0.16, 0.014], ["C", 0.8283, 0.4947, 0.013], ["C", 0.998, 0.8298, 0.0152], ["C", 0.0011, 0.3335, 0.0141], ["Si", 0.1673, 0.6665, 0.0548], ["Si", 0.3321, 0.0004, 0.0554], ["Si", 0.166, 0.1654, 0.0556], ["Si", 0.3334, 0.4995, 0.0543], ["Si", 0.4995, 0.832, 0.0553], ["Si", 0.499, 0.3318, 0.0553], ["Si", 0.6665, 0.6675, 0.055], ["Si", 0.833, 0.0005, 0.0546], ["Si", 0.6671, 0.1652, 0.0552], ["Si", 0.8321, 0.4989, 0.055], ["Si", 0.9998, 0.8329, 0.0558], ["Si", 0.0002, 0.3331, 0.0553], ["C", 0.1667, 0.5, 0.069], ["C", 0.3333, 0.8333, 0.069], ["C", 0.1667, 1.0, 0.069], ["C", 0.3333, 0.3333, 0.069], ["C", 0.5, 0.6667, 0.069], ["C", 0.5, 0.1667, 0.069], ["C", 0.6667, 0.5, 0.069], ["C", 0.8333, 0.8333, 0.069], ["C", 0.6667, 1.0, 0.069], ["C", 0.8333, 0.3333, 0.069], ["C", 0.0, 0.6667, 0.069], ["C", 0.0, 0.1667, 0.069], ["Si", 0.1667, 0.5, 0.1106], ["Si", 0.3333, 0.8333, 0.1106], ["Si", 0.1667, 1.0, 0.1106], ["Si", 0.3333, 0.3333, 0.1106], ["Si", 0.5, 0.6667, 0.1106], ["Si", 0.5, 0.1667, 0.1106], ["Si", 0.6667, 0.5, 0.1106], ["Si", 0.8333, 0.8333, 0.1106], ["Si", 0.6667, 1.0, 0.1106], ["Si", 0.8333, 0.3333, 0.1106], ["Si", 0.0, 0.6667, 0.1106], ["Si", 0.0, 0.1667, 0.1106], ["C", 0.1667, 0.6667, 0.1244], ["C", 0.3333, 0.0, 0.1244], ["C", 0.1667, 0.1667, 0.1244], ["C", 0.3333, 0.5, 0.1244], ["C", 0.5, 0.8333, 0.1244], ["C", 0.5, 0.3333, 0.1244], ["C", 0.6667, 0.6667, 0.1244], ["C", 0.8333, 0.0, 0.1244], ["C", 0.6667, 0.1667, 0.1244], ["C", 0.8333, 0.5, 0.1244], ["C", 0.0, 0.8333, 0.1244], ["C", 0.0, 0.3333, 0.1244], ["Si", 0.1667, 0.6667, 0.1658], ["Si", 0.3333, 0.0, 0.1658], ["Si", 0.1667, 0.1667, 0.1658], ["Si", 0.3333, 0.5, 0.1658], ["Si", 0.5, 0.8333, 0.1658], ["Si", 0.5, 0.3333, 0.1658], ["Si", 0.6667, 0.6667, 0.1658], ["Si", 0.8333, 0.0, 0.1658], ["Si", 0.6667, 0.1667, 0.1658], ["Si", 0.8333, 0.5, 0.1658], ["Si", 0.0, 0.8333, 0.1658], ["Si", 0.0, 0.3333, 0.1658], ["C", 1.0, 0.5, 0.1795], ["C", 0.1667, 0.8333, 0.1795], ["C", 0.0, 0.0, 0.1795], ["C", 0.1667, 0.3333, 0.1795], ["C", 0.3333, 0.6667, 0.1795], ["C", 0.3333, 0.1667, 0.1795], ["C", 0.5, 0.5, 0.1795], ["C", 0.6667, 0.8333, 0.1795], ["C", 0.5, 1.0, 0.1795], ["C", 0.6667, 0.3333, 0.1795], ["C", 0.8333, 0.6667, 0.1795], ["C", 0.8333, 0.1667, 0.1795], ["Si", 1.0, 0.5, 0.2211], ["Si", 0.1667, 0.8333, 0.2211], ["Si", 0.0, 0.0, 0.2211], ["Si", 0.1667, 0.3333, 0.2211], ["Si", 0.3333, 0.6667, 0.2211], ["Si", 0.3333, 0.1667, 0.2211], ["Si", 0.5, 0.5, 0.2211], ["Si", 0.6667, 0.8333, 0.2211], ["Si", 0.5, 1.0, 0.2211], ["Si", 0.6667, 0.3333, 0.2211], ["Si", 0.8333, 0.6667, 0.2211], ["Si", 0.8333, 0.1667, 0.2211], ["C", 0.1667, 0.6667, 0.2349], ["C", 0.3333, 0.0, 0.2349], ["C", 0.1667, 0.1667, 0.2349], ["C", 0.3333, 0.5, 0.2349], ["C", 0.5, 0.8333, 0.2349], ["C", 0.5, 0.3333, 0.2349], ["C", 0.6667, 0.6667, 0.2349], ["C", 0.8333, 0.0, 0.2349], ["C", 0.6667, 0.1667, 0.2349], ["C", 0.8333, 0.5, 0.2349], ["C", 0.0, 0.8333, 0.2349], ["C", 0.0, 0.3333, 0.2349], ["H", 0.1667, 0.6667, 0.2584], ["H", 0.3333, 0.0, 0.2584], ["H", 0.1667, 0.1667, 0.2584], ["H", 0.3333, 0.5, 0.2584], ["H", 0.5, 0.8333, 0.2584], ["H", 0.5, 0.3333, 0.2584], ["H", 0.6667, 0.6667, 0.2584], ["H", 0.8333, 0.0, 0.2584], ["H", 0.6667, 0.1667, 0.2584], ["H", 0.8333, 0.5, 0.2584], ["H", 0.0, 0.8333, 0.2584], ["H", 0.0, 0.3333, 0.2584], ["O", 0.1401, 0.2861, 0.9645], ["Si", 0.6329, 0.2349, 0.9314], ["O", 0.1894, 0.2785, 0.7584], ["O", 0.9476, 0.5077, 0.736], ["O", 0.3301, 0.1642, 0.6349], ["O", 0.092, 0.0171, 0.7354], ["O", 0.5519, 0.7238, 0.7408], ["O", 0.4204, 0.7181, 0.9043], ["O", 0.7976, 0.2582, 0.8593], ["O", 0.259, 0.3701, 0.8741], ["O", 0.8231, 0.4036, 0.7864], ["O", 0.6006, 0.5736, 0.911], ["Si", 0.9067, 0.2071, 0.8454], ["Si", 0.9983, 0.8266, 0.9527], ["O", 0.9965, 0.8168, 0.9173], ["O", 0.1623, 0.8746, 0.8125], ["O", 0.1498, 0.1455, 0.9109], ["O", 0.8023, 0.3378, 0.9215], ["Si", 0.0712, 0.1544, 0.6593], ["Si", 0.7929, 0.4066, 0.8543], ["O", 0.9254, 0.7375, 0.7344], ["Si", 0.0394, 0.6793, 0.7316], ["O", 0.6643, 0.3527, 0.6374], ["Si", 0.5286, 0.0121, 0.7713], ["O", 0.459, 0.9699, 0.9675], ["O", 0.92, 0.8518, 0.6874], ["Si", 0.1023, 0.9779, 0.8263], ["Si", 0.2149, 0.4305, 0.7699], ["Si", 0.602, 0.4305, 0.6589], ["O", 0.1504, 0.7562, 0.7585], ["O", 0.6151, 0.822, 0.6361], ["O", 0.961, 0.5365, 0.8484], ["Si", 0.4275, 0.5811, 0.7244], ["O", 0.326, 0.4985, 0.7982], ["O", 0.3427, 0.6454, 0.6388], ["O", 0.8066, 0.2324, 0.7431], ["O", 0.6195, 0.316, 0.7276], ["O", 0.9928, 0.4891, 0.9646], ["O", 0.8277, 0.7191, 0.637], ["Si", 0.4999, 0.3381, 0.7457], ["O", 0.853, 0.6864, 0.9649], ["O", 0.4351, 0.8387, 0.6761], ["O", 0.1934, 0.1645, 0.6816], ["O", 0.1693, 0.6373, 0.8077], ["Si", 0.8627, 0.2284, 0.673], ["O", 0.5049, 0.0251, 0.635], ["O", 0.0912, 0.8736, 0.8621], ["O", 0.6144, 0.7994, 0.8301], ["O", 0.3786, 0.594, 0.6901], ["O", 0.3572, 0.1801, 0.7514], ["Si", 0.5154, 0.4369, 0.9324], ["Si", 0.6552, 0.33, 0.7958], ["O", 0.8591, 0.2038, 0.9625], ["Si", 0.1481, 0.1974, 0.8757], ["O", 0.7643, 0.8242, 0.7849], ["O", 0.8207, 0.0738, 0.8225], ["Si", 0.6649, 0.5757, 0.8789], ["Si", 0.78, 0.9036, 0.8168], ["O", 0.1211, 0.6985, 0.7002], ["O", 0.0309, 0.5364, 0.6371], ["O", 0.017, 0.0197, 0.6369], ["Zr", 0.1517, 0.5731, 0.6724], ["Si", 0.9417, 0.8886, 0.7226], ["O", 0.0523, 0.3988, 0.7742], ["Si", 0.4966, 0.7305, 0.6637], ["O", 0.5442, 0.4937, 0.9654], ["Si", 0.213, 0.7901, 0.7913], ["O", 0.5234, 0.4975, 0.6376], ["Si", 0.6638, 0.1922, 0.7232], ["Si", 0.3781, 0.9315, 0.6583], ["O", 0.6415, 0.285, 0.9658], ["Si", 0.6912, 0.8546, 0.7566], ["Zr", 0.5089, 0.8653, 0.9381], ["O", 0.5271, 0.0447, 0.7362], ["O", 0.3079, 0.1736, 0.9629], ["O", 0.8307, 0.2047, 0.6379], ["O", 0.9244, 0.9063, 0.829], ["O", 0.7406, 0.4773, 0.8795], ["O", 0.4779, 0.3132, 0.6799], ["O", 0.5825, 0.0735, 0.9204], ["O", 0.3867, 0.882, 0.7864], ["O", 0.227, 0.8388, 0.6385], ["O", 0.1424, 0.8287, 0.9647], ["Si", 0.219, 0.2281, 0.9421], ["O", 0.2805, 0.5414, 0.7423], ["O", 0.5713, 0.3983, 0.7781], ["Zr", 0.4318, 0.611, 0.8335], ["O", 0.3484, 0.6776, 0.9619], ["O", 0.1388, 0.0728, 0.7941], ["O", 0.3499, 0.0299, 0.6812], ["O", 0.727, 0.5524, 0.6795], ["O", 0.3432, 0.3911, 0.9285], ["O", 0.5756, 0.1568, 0.7905], ["Zr", 0.2656, 0.5171, 0.9029], ["Si", 0.9646, 0.8119, 0.8836], ["O", 0.0684, 0.4017, 0.9191], ["O", 0.7989, 0.7426, 0.8757], ["O", 0.936, 0.1289, 0.6794], ["O", 0.0037, 0.9755, 0.9642], ["O", 0.6371, 0.7318, 0.6807], ["O", 0.1435, 0.3044, 0.6387], ["O", 0.8159, 0.9226, 0.7321], ["O", 0.1857, 0.1223, 0.8488], ["O", 0.7105, 0.1797, 0.6899], ["O", 0.4679, 0.4544, 0.7295], ["Si", 0.1, 0.5294, 0.8355], ["O", 0.9912, 0.3859, 0.6842], ["Si", 0.9334, 0.3534, 0.9419], ["Si", 0.1901, 0.129, 0.7613], ["Si", 0.3368, 0.1665, 0.6702], ["O", 0.5332, 0.3047, 0.9199], ["O", 0.6557, 0.8498, 0.9629], ["O", 0.543, 0.5386, 0.8545], ["O", 0.9792, 0.1578, 0.8712], ["Si", 0.9102, 0.3841, 0.7596], ["O", 0.2452, 0.5912, 0.857], ["Si", 0.7799, 0.7219, 0.6711], ["O", 0.669, 0.3723, 0.8299], ["O", 0.0384, 0.3561, 0.8309], ["O", 0.6494, 0.9641, 0.7723]]}, "definitions": "The barrier for holes is the channel's valence edge less the insulator's, and that for electrons is the insulator's conduction edge less the channel's. By our own rule, the glass's valence edge passes over one filled level for every 20 anions, which in oxides usually puts it 0.2 to 0.7 eV under the highest, and with nitrogen can put it further. Its conduction edge passes over up to as many empty levels that are spread over fewer than ten atoms.", "run_times": ["r²SCAN and HSE06 on the channel's crystal (8 atoms): 8 s on 16 vCPUs (Intel Xeon).", "melt, quench and vibrations of the glass with PET-MAD, 6 runs (114 atoms): 2,374 to 2,482 s each on 4 vCPUs (AMD EPYC).", "r²SCAN relaxation of the glass in the DFT code, 6 runs (114 atoms): 124 to 277 s each on 16 vCPUs (AMD EPYC, Intel Xeon).", "levels of the glass in the DFT code, once with HSE06 and twice with dielectric-dependent PBE0, 6 runs (114 atoms): 188 to 464 s each on 16 vCPUs (AMD EPYC, Intel Xeon).", "melt and quench of the insulator on the channel with PET-MAD, 10 runs (288 atoms): 868 to 1,802 s each on 16 vCPUs (AMD EPYC, Intel Xeon).", "r²SCAN relaxation of the stack in the DFT code, 10 runs (384 atoms): 182 to 245 s each on 16 vCPUs (AMD EPYC)."]}